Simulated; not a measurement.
{"formula": "Ga2O3", "space_group": "C2/m", "property": "point defect", "of": {"defect": "Nb on Ga's site", "site": ["Ga", "4i", 0.3413, 0, 0.1855]}, "method": {"name": "r²SCAN supercell at one k-point, searched from several starting structures in PBEsol, relaxed in VASP, given its energies by single points in our DFT code, corrected for its size, and set against HSE06's band edges, with VASP's changes of energy in a larger supercell of 160 atoms", "program": "VASP 6.6.1 for the supercells' structures, with our DFT code for their energies, our DFT code for the band edges and the permittivity, and pydefect 0.10.1 for the correction", "known_error": "This sort of defect wasn't checked systematically, but donors' levels deeper than 0.1 eV were 0.4 eV from measured ones on average, and anion vacancies' 0.6 eV; formation energies were 0.5 eV off for Schottky and Frenkel pairs, nearly all in halides, and a like calculation of neutral oxygen vacancies was 0.8 eV off; those tests had no larger supercell. All those tests but the oxygen vacancies' had VASP's energies for the supercells, and not our DFT code's. The cells weren't relaxed again in our DFT code, which would usually change the energies only slightly. A capture's relaxation and emission peak are more sensitive to that."}, "notes": ["Where Nb has a partly filled d or f shell, its levels are less sure, since r²SCAN misplaces such a shell.", "Only the nearest neighbours are listed, so longer bonds may be left out. An element's sites are numbered in the order in which the structure lists them. HSE06 often makes so wide a gap too narrow, by a few tenths of an eV or, in the widest, by over 2 eV, so levels may lie further from one edge or both than is given, and one just inside the true gap may be missed. The edges' error also passes into the formation energies of charged states, and of those with a shallow or localised carrier.", "The remaining notes are on the crystal's structure and ground state.", "The gap in r²SCAN is typically 20 to 30% too narrow, by our tests."], "caution": "Some of these results are doubtful; see the notes after them.", "values": {"host_band_gap_eV": 4.18, "stable_charges": [2, 1, 0], "further_charges_may_be_stable": true, "transition_levels": [{"charges": "+2/+1", "above_valence_band_eV": 3.12, "below_conduction_band_eV": 1.06}, {"charges": "+1/0", "above_valence_band_eV": null, "below_conduction_band_eV": null}], "formation_energy_with_fermi_level_at_valence_band_top_eV": {"+2": -5.47, "+1": -2.35, "0": null}, "formation_energy_with_fermi_level_in_mid_gap_eV": -1.3, "growth_for_these_energies": {"favours_the_defect": "most", "chemical_potentials_from_elements_at_0_K_eV": {"Nb": -1.78, "Ga": -0.18}, "in_equilibrium_with": ["solid GaO from our own calculations", "solid GaNbO₄ from the Materials Project"]}, "unpaired_electrons": {"+2": 0, "+1": 1}, "capture_of_a_carrier": {"charge_before": 1, "captures": "hole", "zero_phonon_line_eV": 3.12, "relaxation_energy_eV": null, "mean_phonon_energy_meV": null, "huang_rhys_factor": null, "classical_barrier_to_nonradiative_capture_eV": null, "emission_peak_if_radiative_eV": null, "emission_width_at_300_K_eV": null}}, "structure": {"cell": {"a": 12.255, "b": 3.039, "c": 5.808, "beta": 103.81}, "sites": [["Ga", "4i", 0.0905, 0, 0.2948], ["Ga", "4i", 0.3413, 0, 0.1855], ["O", "4i", 0.1642, 0, 0.6092], ["O", "4i", 0.1733, 0, 0.0635], ["O", "4i", 0.4963, 0, 0.7562]], "relaxed_in": "r²SCAN", "starting_structure": "a measured one from the Crystallography Open Database"}, "ground_state": {"method": "r²SCAN", "program": "our DFT code", "energy_above_hull_meV_per_atom": 0, "magnetic_order": "none"}, "notes_on_the_results": {"notes": ["Charges from +2 to 0 were calculated, in a supercell of 80 atoms whose images lie 9.5 Å apart. There, at one mean-value k-point, away from Γ, VASP relaxed 27 defect structures with PBEsol, and then, with r²SCAN, the best at each charge that the defect held. A relaxation stops, often at its first step in the second functional, once it is predicted to gain under 4 meV more in the first or 8 meV in the second, and that gain is counted. One that runs out of steps may have up to 50 meV left. The size correction (after Kumagai and Oba) uses a static permittivity of 10.0 to 12.4 by axis. Each of two sites of Ga had its own search through the charges. The numbers here are for the site Ga2, on which the defect costs least in PBEsol at a charge of +2.", "Aligned by the mean electrostatic potential, HSE06's valence-band top lies 0.85 eV below r²SCAN's, and its conduction-band bottom 0.33 eV above r²SCAN's, whose gap is 3.00 eV with the supercell's settings. Unless it is said below, a deep level stays put while those edges move, so its depth changes by that edge's shift.", "The formation energies and levels are from single points in our DFT code with r²SCAN, at the same k-point, on the structures that VASP relaxed: the perfect cell's and the defect's at charges of +2, +1 and 0. The elements' energies are our DFT code's too, as the chemical potentials are. The structures, the spins, the orbitals that decide which states count, the band masses, the changes in the larger supercell and the relaxation that follows a capture are VASP's. So are r²SCAN's own gap and band edges above, and the energy by which the perfect crystal traps a carrier, which therefore compares only roughly with the energies here. Any other structure's energy is VASP's, plus the two codes' difference at the nearest of those charges.", "With r²SCAN, VASP also relaxed the states that are stable or nearly so in a larger supercell, of 160 atoms whose images lie 12.2 Å apart, and corrected them likewise. That changed their energies by −0.01 eV at +2 and −0.02 eV at +1. The results include those changes, while the structures, the relaxation that follows a capture and any other state's energy are the first cell's. Counting from the valence-band top, the first cell alone gave (+2/+1) at 3.13 eV; (+1/0) not settled.", "The level (+1/0) isn't given: a further electron may well be held like the one before it, but this method can't show how deeply. It isn't known whether the defect can turn negative.", "At a charge of +2, it has 6 O at 1.93 to 2.14 Å, where Ga had 6 O at 1.94 to 2.08 Å. At a charge of +1, with one unpaired electron and 89% of the atoms' spin on one Nb, it has 6 O at 2.00 to 2.18 Å, where Ga had 6 O at 1.94 to 2.08 Å.", "At a charge of +1 the defect can capture a hole from the valence-band top, which frees 3.12 eV. The energy that the atoms then give to phonons is too sensitive to the small forces that were left on the initial structure, so it isn't given, and nor is what follows from it. Any error in HSE06's gap passes into these energies. The hole is taken from its band's edge, though by this method it first traps itself in this crystal, by 0.68 eV, which would lower the zero-phonon line by as much.", "The levels on the other site are only for information, and are from r²SCAN's energies in the first supercell, counted from HSE06's valence-band top. On Ga1 it costs 0.36 eV more in mid-gap, and has (+2/+1) at 3.43 eV; (+1/0) not settled. So a lower state on another site may have been missed.", "These further numbers aren't settled. By r²SCAN's own states, at +2, +1 and 0, (+1/0) lies 0.79 eV inside the conduction band.", "These numbers aren't settled, and are only for information. With the Fermi level at the valence-band top, the formation energy came out at 1.79 eV or less at a charge of 0. A bound isn't a run's energy, but that of the next charge with a weakly bound carrier added.", "O₂ is taken as no richer than at 1000 K and 1 bar, and all else is at 0 K. With the Fermi level less than 2.74 eV above the valence-band top its energy is below zero, so it would form until it had pushed the Fermi level back."]}, "run_times": {"this_property": ["Our DFT code, r²SCAN single point, 5 runs: from 14 s (10 atoms, 96 k-points) to 74 s (80 atoms, 1 k-point) on 4 vCPUs (Intel Xeon), summing to 2.8 min.", "Our DFT code, HSE06 single point with band energies (10 atoms, 72 k-points, bands at 5 k-points): 32 s on 16 vCPUs (Intel Xeon).", "Our DFT code, r²SCAN single point with band energies (10 atoms, 200 k-points, bands at 4 k-points): 5 s on 4 vCPUs (Intel Xeon).", "Our DFT code, r²SCAN DFPT Γ-point phonons, permittivity and Born charges with their ground state (10 atoms, 96 k-points, 96-point k-mesh for the density and further k-points of its own for the field's response): 20 s on 16 vCPUs (Intel Xeon).", "pydefect, finite-size charge corrections, 15 runs: 2 to 3 s each on 4 vCPUs (AMD EPYC), summing to 42 s.", "Its runs, timed or not, include those on the perfect crystal, and any on an element, but not those behind its hull of competing phases."]}}